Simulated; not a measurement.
{"formula": "Ca3Pd3Al", "space_group": "Cmcm", "property": "orbital make-up of the electronic states", "method": {"name": "r²SCAN, with Löwdin's projections of the states", "program": "our DFT code", "known_error": "In our tests on 61 crystals, our DFT code and VASP agreed within 0.05 eV on a centre and 1 point on a share nine times in ten, but another choice of orbitals often changes a share by 10 to 60% of itself, and typically moves a centre by 0.1 eV, or by 0.3 for an early metal's d and 0.7 for a metal's p."}, "notes": ["Our DFT code projects the states on free atoms' orbitals, made orthogonal by Löwdin's method, and our own script averages over energy, so counts and shares are approximate.", "A shell's centre is the mean energy of the middle 80% of its filled states, over all its element's atoms, and its marks are the means around their 10% and 90% points. Its count includes its share of the bonds, so a formally empty shell has one too.", "Energies are from the Fermi level, and states are counted down to −12 eV, or −17 for Al 3p. A shell may have gaps between its marks, so its centre is a mean and needn't be a level. Weight in a distant band can pull a mark far out, and the centre too.", "Densities of states are of both spins, and are converged to about 5%, except beside narrow peaks and in dips. Those at the Fermi level are averaged over about 0.1 eV, so beside a steep edge they take in its tail.", "The rest of the states lies in shells that aren't named, such as most elements' outer s, or in no orbital, as between the atoms. Most metals' empty p shells aren't projected on, so their neighbours' counts and shares take in part of that weight.", "The empty d shell of Ca is projected on for the shares, and not for the counts.", "The d shell of Ca is wide enough to take in part of the neighbours' states, so its weight at the Fermi level can be too high."], "values": {"filled_shells": {"Pd 4d": {"electrons_per_atom": 9.6, "centre_eV": -3.23, "lower_mark_eV": -4.3, "upper_mark_eV": -2.2}, "Al 3p": {"electrons_per_atom": 2.5, "centre_eV": -2.67, "lower_mark_eV": -4.7, "upper_mark_eV": -0.4}}, "states_at_the_fermi_level_per_eV_per_atom": 0.45, "mean_states_per_eV_per_atom_in_ranges_from_the_fermi_level": {"−1.5 to 0 eV": 0.37, "−0.3 to 0 eV": 0.41, "0 to 0.3 eV": 0.56, "0 to 1.5 eV": 0.62}, "shares_at_the_fermi_level_percent": {"Ca 3d": 30, "Al 3p": 23, "Pd 4d": 17, "the rest": 30}, "states_at_the_fermi_level_per_eV_per_atom_of_its_element": {"Ca 3d": 0.31, "Pd 4d": 0.18, "Al 3p": 0.73}}, "structure": {"cell": {"a": 4.132, "b": 10.823, "c": 13.98}, "sites": [["Ca", "4c", 0, 0.0099, 0.25], ["Ca", "8f", 0, 0.2885, 0.1059], ["Pd", "4c", 0, 0.7141, 0.25], ["Pd", "8f", 0, 0.4266, 0.5853], ["Al", "4a", 0, 0, 0]], "relaxed_in": "r²SCAN", "starting_structure": "a calculated one from the Alexandria database"}, "ground_state": {"method": "r²SCAN", "program": "our DFT code", "energy_above_hull_meV_per_atom": 16, "magnetic_order": "none"}, "notes_on_the_results": {"notes": ["Within 1.5 eV of the Fermi level the density of states, per eV and atom and averaged over about 0.1 eV, is highest (0.85) at +1.30 eV. Within 1.5 eV of the Fermi level it is lowest (0.21) at the lower end of that range."]}, "run_times": {"this_property": ["Our DFT code, r²SCAN single point with density of states, 2 runs (14 atoms, 243 k-points, 1,445-point k-mesh for the density of states): 44 to 45 s each on 16 vCPUs (AMD EPYC).", "Of these, the runs added for the analysis of the shells (methods run: r²SCAN) used 12 vCPU-minutes.", "Of these, the runs added for the analysis of the Fermi level (methods run: r²SCAN) used 12 vCPU-minutes.", "A calculation may also rest on runs that weren't added for it."]}}